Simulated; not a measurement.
{"formula": "AgMnIrO6", "space_group": "P-31c", "property": "Bader charges", "method": {"name": "r²SCAN, with Bader's analysis of the density", "program": "our DFT code", "known_error": "In our tests on over 100 crystals, our DFT code's and VASP's mean charges of an element differed by 0.01 e in the median, and by about 0.3 e at most, in perchlorates, where our DFT code's match a calculation with all the electrons."}, "notes": ["A Bader charge is not an oxidation state: in a salt it's usually smaller, and in an alloy it also counts how the atoms share the space.", "Our own script averages the atoms' charges, and gives any maximum of the density on a bond between two like atoms of a non-metal or metalloid to those atoms.", "Electrons between the atoms, as in an electride, count as an atom's unless the density has a maximum there.", "The values leave out spin–orbit coupling.", "The remaining notes are on the crystal's structure and ground state.", "Without a U, r²SCAN can turn an insulating oxide or halide with moments into a metal.", "The magnetic orders were compared without spin–orbit coupling, which is strong on Ir, and can change which is lowest.", "r²SCAN can give a metal moments that are too large, or that the real one lacks, and can choose the wrong order."], "caution": "The crystal's structure or ground state is in some doubt; see the notes after the results.", "values": {"mean_charges_e": {"Ag": 1.1, "Mn": 1.98, "Ir": 2.27, "O": -0.89}, "mean_basin_volumes_Å3": {"Ag": 14.9, "Mn": 6.6, "Ir": 10.6, "O": 11.7}}, "structure": {"cell": {"a": 5.036, "c": 9.296}, "sites": [["Ag", "2b", 0, 0, 0], ["Mn", "2c", "1/3", "2/3", 0.25], ["Ir", "2d", "2/3", "1/3", 0.25], ["O", "12i", 0.0045, 0.3756, 0.1381]], "relaxed_in": "r²SCAN", "starting_structure": "a calculated one from the Alexandria database"}, "ground_state": {"method": "r²SCAN", "program": "our DFT code", "energy_above_hull_meV_per_atom": 50, "magnetic_order": "ferrimagnetic", "kind_of_order_is_decided_in_this_method": false}, "notes_on_the_results": {"notes": ["The remaining notes are on the crystal's structure and ground state.", "The magnetic order is undecided, since the lowest states are too close to rank with confidence.", "The Ir ions lie on a symmetry axis and, by a rough count from the net moment, may have their d level partly filled. Uniform strains that split it led to no clearly lower state, but no run started from a Jahn–Teller distortion that alternates from ion to ion. So r²SCAN could have missed a gap that needs such a distortion, or an order of the orbitals or charges."]}, "run_times": {"this_property": ["Our DFT code, r²SCAN single point with Bader charges (18 atoms, 600 k-points, spin-polarised): 34 s on 16 vCPUs (AMD EPYC)."]}}